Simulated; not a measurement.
{"formula": "Ba2Sn3O8", "space_group": "C2/m", "property": "point defect", "of": {"defect": "N on O's site", "site": ["O", "4i", 0.0914, 0, 0.4031]}, "method": {"name": "r²SCAN supercell at one k-point, searched from several starting structures in PBEsol, relaxed in VASP, given its energies by single points in our DFT code, corrected for its size, and set against HSE06's band edges", "program": "VASP 6.6.1 for the supercells' structures, with our DFT code for their energies, our DFT code for the band edges and the permittivity, and pydefect 0.10.1 for the correction", "known_error": "Twenty-four acceptors' levels were 0.26 eV from measured ones on average, and mostly too deep; formation energies were 0.5 eV off for Schottky and Frenkel pairs, nearly all in halides, and a like calculation of neutral oxygen vacancies was 0.8 eV off. All those tests but the oxygen vacancies' had VASP's energies for the supercells, and not our DFT code's. The cells weren't relaxed again in our DFT code, which would usually change the energies only slightly. A capture's relaxation and emission peak are more sensitive to that."}, "notes": ["N₂ and O₂ are taken as no richer than at 1000 K and 1 bar, and all else is at 0 K.", "The remaining notes are on the crystal's structure and ground state.", "The gap in r²SCAN is typically 20 to 30% too narrow, by our tests."], "caution": "Some of these results are doubtful; see the notes after them.", "structure": {"cell": {"a": 12.628, "b": 6.49, "c": 5.475, "beta": 110.01}, "sites": [["Ba", "4i", 0.2822, 0, 0.832], ["Sn", "2a", 0, 0, 0], ["Sn", "4h", 0, 0.2594, 0.5], ["O", "4i", 0.0914, 0, 0.4031], ["O", "4i", 0.3966, 0, 0.5215], ["O", "8j", 0.0929, 0.2169, 0.8853]], "relaxed_in": "r²SCAN", "starting_structure": "a calculated one, made by putting other elements into a structure from the Materials Project or the Crystallography Open Database and relaxing it with the learned potential PET-OMat"}, "values": {"host_band_gap_eV": 3.87, "stable_charges": null, "transition_levels": [{"charges": "+3/+2", "above_valence_band_eV": null, "below_conduction_band_eV": null}, {"charges": "+2/+1", "above_valence_band_eV": null, "below_conduction_band_eV": null}, {"charges": "+1/0", "above_valence_band_eV": null, "below_conduction_band_eV": null}, {"charges": "0/-1", "above_valence_band_eV": 2.01, "below_conduction_band_eV": 1.86}], "formation_energy_with_fermi_level_at_valence_band_top_eV": {"+3": null, "+2": null, "+1": null, "0": 3.15, "-1": 5.16}, "formation_energy_with_fermi_level_in_mid_gap_eV": 3.15, "growth_for_these_energies": {"favours_the_defect": "most", "chemical_potentials_from_elements_at_0_K_eV": {"N": -1.03, "O": -2.8}, "in_equilibrium_with": ["the phases into which the crystal would decompose, in its place", "N₂ gas at 1000 K and 1 bar", "elemental Sn", "solid SnO₂ from the Materials Project"]}, "unpaired_electrons": {"+3": null, "+2": null, "+1": 0, "0": 1, "-1": 0}, "capture_of_a_carrier": {"charge_before": -1, "captures": "hole", "zero_phonon_line_eV": 2.01, "relaxation_energy_eV": 0.84, "mean_phonon_energy_meV": 50, "huang_rhys_factor": 16.7, "classical_barrier_to_nonradiative_capture_eV": 0.4, "emission_peak_if_radiative_eV": 1.17, "emission_width_at_300_K_eV": 0.56}}, "ground_state": {"method": "r²SCAN", "program": "our DFT code", "energy_above_hull_meV_per_atom": 46, "magnetic_order": "none"}, "notes_on_the_results": {"notes": ["Charges from +3 to −1 were calculated, in a supercell of 65 atoms whose images lie 10.2 Å apart. There, at one mean-value k-point, away from Γ, VASP relaxed 18 defect structures with PBEsol, and then, with r²SCAN, the best at each charge that the defect held. A relaxation stops, often at its first step in the second functional, once it is predicted to gain under 4 meV more in the first or 8 meV in the second, and that gain is counted. One that runs out of steps may have up to 50 meV left. The size correction (after Kumagai and Oba) uses a static permittivity of 9.3 to 10.4 by axis. Of three sites it is on the one that is lowest at a charge of −1, by 0.54 and 0.60 eV in PBEsol. Its other charges were started only there, and on another site its levels may differ.", "Aligned by the mean electrostatic potential, HSE06's valence-band top lies 0.79 eV below r²SCAN's, and its conduction-band bottom 0.24 eV above r²SCAN's, whose gap is 2.83 eV with the supercell's settings. These values leave out spin–orbit coupling, which hardly changes the ground state's gap. Unless it is said below, a deep level stays put while those edges move, so its depth changes by that edge's shift.", "The formation energies and levels are from single points in our DFT code with r²SCAN, at the same k-point, on the structures that VASP relaxed: the perfect cell's and the defect's at charges of +3, +2, +1, 0 and −1. The elements' energies are our DFT code's too, as the chemical potentials are. The structures, the spins, the orbitals that decide which states count and the relaxation that follows a capture are VASP's. So are r²SCAN's own gap and band edges above, and the energy by which the perfect crystal traps a carrier, which therefore compares only roughly with the energies here.", "At a charge of −1, it has 3 Sn at 2.09 to 2.16 Å and 1 Ba at 2.69 Å, where O had 3 Sn at 2.11 to 2.21 Å and 1 Ba at 2.73 Å. At a charge of 0, with one unpaired electron and 68% of the atoms' spin on one N, it has 3 Sn at 2.13 to 2.22 Å and 1 Ba at 2.79 Å, where O had 3 Sn at 2.11 to 2.21 Å and 1 Ba at 2.73 Å. At a charge of +2, with one unpaired electron and 88% of the atoms' spin on one N and one O, it has 1 O at 1.30 Å and 2 Sn at 2.07 Å, where O had 3 Sn at 2.11 to 2.21 Å and 1 Ba at 2.73 Å (of which 1 Ba is now 4.51 Å away and 1 Sn is now 3.55 Å away), and lies 2.0 Å off the site. At a charge of +3, it has 1 O at 1.22 Å and 2 Sn at 2.16 Å, where O had 3 Sn at 2.11 to 2.21 Å and 1 Ba at 2.73 Å (of which 1 Ba is now 4.59 Å away and 1 Sn is now 3.52 Å away), and lies 2.1 Å off the site.", "At a charge of +1 it or the atoms near it can rearrange, but the best such structure that was found misses being stable by 0.36 eV where it comes nearest: it has 1 O at 1.71 Å and 3 Sn at 2.12 to 2.29 Å, where O had 3 Sn at 2.11 to 2.21 Å and 1 Ba at 2.73 Å (of which 1 Ba is now 3.01 Å away), and lies 0.4 Å off the site.", "These energies put the crystal 46 meV per atom above its competing phases of other formulas, so it is taken as level with them, which narrows the chemical potentials' range or fixes them.", "At a charge of −1 the defect can capture a hole from the valence-band top, which frees 2.01 eV. The atoms then move, by 2.3 amu^½ Å in mass-weighted distance, and give 0.84 eV to phonons, so the emission peaks at 1.17 eV. Of that relaxation, 0.33 eV is the correction for the cell's size, mostly for the ions' polarisation beyond it. The motion and its forces are only those within the cell. By the forces that set off that motion, the phonons' mean energy is 50 meV, and so the Huang–Rhys factor is 17. That makes the band 0.48 eV wide at half its height in the cold, and 0.56 eV at 300 K. The two states' parabolas cross 0.40 eV up, which is the classical barrier to capture without light. Any error in HSE06's gap passes into these energies. Stiff modes rule the phonons' mean energy, so the Huang–Rhys factor is a lower bound. The hole is taken from its band's edge, though by this method it first traps itself in this crystal, by 0.63 eV, which would lower the zero-phonon line by as much. In our tests in GaN, this method's emission peaks were 0.15 to 0.9 eV too low.", "The closed shell at a charge of +1 came out unstable beside a stable open one, from whose structure it wasn't started. So a lower form or spin of it may have been missed, and its energy and levels aren't settled.", "These numbers aren't settled, and are only for information. With the Fermi level at the valence-band top, the formation energy came out at 2.78 eV at a charge of +1.", "The size correction reaches 1.8 eV, so the energy at a charge of +3 is less sure. By this method, the last hole at a charge of +3 is bound hardly more deeply, if at all, than one that traps itself in the perfect crystal, which gains 0.63 eV with its self-interaction avoided. So it may belong or pass to the host, and that charge may not be stable. At a charge of +2 and +3 it has moved so far that it is really an interstitial beside a vacancy. Only the nearest neighbours are listed, so longer bonds may be left out. HSE06 often makes so wide a gap too narrow, by a few tenths of an eV or, in the widest, by over 2 eV, so levels may lie further from one edge or both than is given, and one just inside the true gap may be missed. The edges' error also passes into the formation energies of charged states, and of those with a shallow or localised carrier.", "With two or more holes, this defect may have a lower structure than the search found, since the atoms around it can then bond or move in more ways than were tried. So the values that this is likeliest to change aren't given, and the others are for the structures that were found."]}, "run_times": {"this_property": ["Our DFT code, r²SCAN single point, 7 runs: from 6 s (13 atoms, 48 k-points) to 33 s (65 atoms, 1 k-point, spin-polarised, charged cell) on 4 vCPUs, summing to 2.4 min.", "Our DFT code, HSE06 single point with band energies (13 atoms, 48 k-points, bands at 3 k-points): 82 s on 16 vCPUs (AMD EPYC).", "Our DFT code, r²SCAN single point with band energies (13 atoms, 100 k-points, bands at 4 k-points): 16 s on 4 vCPUs (AMD EPYC).", "Our DFT code, r²SCAN DFPT Γ-point phonons, permittivity and Born charges with their ground state (13 atoms, 48 k-points, further k-points of its own for the field's response): 29 s on 16 vCPUs (AMD EPYC).", "pydefect, finite-size charge corrections, 20 runs: 2 to 3 s each on 4 vCPUs (AMD EPYC), summing to 48 s.", "Its runs, timed or not, include those on the perfect crystal, and any on an element, but not those behind its hull of competing phases."]}}